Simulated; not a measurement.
{"formula": "Y5Mo2O12", "space_group": "C2/m", "property": "a calculation that gave no result", "of": {"calculation": "a core-hole calculation", "settings": {"element": "O", "functional": "r2scan+u"}}, "method": {"name": "a core-hole calculation in r²SCAN+U, for the crystal as relaxed in r²SCAN+U (U = 2.7 eV on Mo)", "program": "dft"}, "notes": ["The remaining notes are on the crystal's structure and ground state.", "r²SCAN+U can choose the wrong magnetic order, or give one to a crystal that really has none."], "caution": "The crystal's structure or ground state is in some doubt; see the notes after the results.", "structure": {"cell": {"a": 12.273, "b": 5.713, "c": 7.51, "beta": 108.03}, "sites": [["Y", "2a", 0, 0, 0], ["Y", "4i", 0.3056, 0, 0.1397], ["Y", "4i", 0.3148, 0, 0.6776], ["Mo", "4h", 0, 0.2171, 0.5], ["O", "4i", 0.0004, 0, 0.2953], ["O", "4i", 0.4993, 0, 0.3188], ["O", "8j", 0.1549, 0.2521, 0.0752], ["O", "8j", 0.1632, 0.2552, 0.5823]], "relaxed_in": "r²SCAN+U (U = 2.7 eV on Mo)", "starting_structure": "a measured one from the Crystallography Open Database"}, "ground_state": {"method": "r²SCAN+U", "program": "dft", "energy_above_hull_meV_per_atom": 0, "magnetic_order": "ferromagnetic", "kind_of_order_is_decided_in_this_method": false}, "notes_on_the_results": {"notes": ["The DFT code gave no binding energy, since with the hole the supercell's moments or occupations changed by more than it allows for a hole.", "The remaining notes are on the crystal's structure and ground state.", "The magnetic order is undecided, since the lowest states are too close to rank with confidence.", "The gap depends on the order: in r²SCAN+U and on the same k-points, another state, with opposed spins and no net moment, has a gap that is 0.05 eV wider.", "Where a spin is spread over several atoms, as here, the gap in r²SCAN+U was mostly from a tenth to nearly all of HSE06's in our tests."]}, "run_times": {"this_calculation": ["r²SCAN+U single point (19 atoms, 36 k-points, spin-polarised): 15 s on 4 vCPUs (AMD EPYC).", "PBEsol+U DFPT permittivity and Born charges with their ground state (19 atoms, 135 k-points, 240-point k-mesh for the field's response in a reduced basis, spin-polarised): 5.2 min on 16 vCPUs (AMD EPYC).", "pydefect, image-charge correction: 2 s on 4 vCPUs (Intel Xeon).", "r²SCAN+U ΔSCF core-level binding energy from a ground state and a core-hole run (76 atoms, 9 k-points, spin-polarised): 2.8 min on 16 vCPUs (AMD EPYC).", "r²SCAN+U ΔSCF core-level binding energy from a ground state and a core-hole run, with its final state rejected (76 atoms, 9 k-points, spin-polarised): 1.8 min on 16 vCPUs (AMD EPYC).", "Together these used 2.6 vCPU-hours."]}}